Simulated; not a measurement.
{"formula": "ZnBr2", "space_group": "I4_1/acd", "property": "relaxed structure and ground state", "method": {"name": "RPBE", "program": "dft", "in_general": "The crystal is relaxed with density functional theory in a plane-wave PAW code, using RPBE, a GGA functional, with spin. DFT starts from a learned potential's guess (PET-MAD or PET-OMat) where that lies near the starting structure, and from the starting structure too where the guess goes far. A few collinear magnetic orders are tried wherever a moment survives, and the relaxation keeps the starting symmetry unless such an order lowers it. All this is at 0 K, for perfectly ordered crystals, without zero-point energy, spin–orbit coupling, a Hubbard U or long-range dispersion forces."}, "structure": {"origin_choice": 2, "cell": {"a": 13.619, "c": 21.733}, "sites": [["Zn", "32g", 0.0721, 0.1245, 0.3107], ["Br", "16d", 0, 0.25, 0.0082], ["Br", "16e", 0.1638, 0, 0.25], ["Br", "32g", 0.0529, 0.0446, 0.8754]], "relaxed_in": "RPBE", "starting_structure": "a measured one from the Crystallography Open Database", "before_relaxation": {"space_group": "I4_1/acd", "origin_choice": 2, "cell": {"a": 11.389, "c": 21.773}, "sites": [["Zn", "32g", 0.1112, 0.1243, 0.3123], ["Br", "16d", 0, 0.25, 0.0043], ["Br", "16e", 0.2366, 0, 0.25], ["Br", "32g", 0.0135, 0.0028, 0.8754]]}}, "values": {"volume_Å3_per_atom": 41.99, "density_g_per_cm3": 2.97, "formation_energy_eV_per_atom": -0.946, "band_gap_eV": 3.57, "least_direct_gap_eV": 3.57, "magnetic_order": "none"}, "measured": ["Measured at an unlisted temperature: a = 11.389 Å and c = 21.773 Å (Zeitschrift für Kristallographie 166, 189, 1984; COD 8104393). The relaxed volume is 42.7% larger. In the measured cell, the relaxed fractional coordinates put the farthest atom 0.83 Å from its measured place. One Zn atom's 4 nearest Br in the measured crystal lie at a mean of 2.42 Å, and in the relaxed one the same atoms lie at a mean of 2.48 Å. Either the calculation or the measurement may be at fault, since published coordinates are often much less sure than the cell."], "notes_on_the_results": {"notes": ["Relaxed ZnBr₂: space group I4_1/acd, 48 atoms in the primitive cell, 41.99 Å³ per atom, 2.97 g/cm³", "Neighbours: Zn has 4 Br (1 at 2.46, 1 at 2.48 and 2 at 2.49 Å) [ZnBr₄ tetrahedron, angles 102 to 112°]. Br1 has 2 Zn at 2.48 Å (106° apart). Br2 has 2 Zn at 2.49 Å (120° apart). Br3 has 2 Zn at 2.46 and 2.49 Å (106° apart). The shortest Zn–Zn distance is 3.94 Å.", "DFT ends in this structure both from the starting structure and from a learned potential's guess.", "Formation energy: −0.946 eV per atom, from hcp Zn (space group P6_3/mmc) and solid Br₂ (space group Cmce).", "Magnetism: no moments survive from a start with parallel spins.", "Band gap (RPBE): 3.57 eV, direct, at Γ."]}, "run_times": {"this_calculation": ["The learned potential PET-MAD, first guess at the structure, which DFT may not use (48 atoms): 23 s on 4 vCPUs (AMD EPYC).", "RPBE single point, 2 runs (48 atoms, 2×2×2 k-mesh, spin-polarised): 93 s to 1.7 min each on 4 vCPUs (Intel Xeon).", "RPBE relaxation, 5 runs (48 atoms): from 11 s (4 k-points, 2 steps) to 76 s (2×2×2 k-mesh, 8 steps) on 16 vCPUs, summing to 2.6 min.", "RPBE single point with band energies, 2 runs (48 atoms, 2×2×2 k-mesh): 14 s (bands at 3 k-points) and 38 s (bands at 25 k-points) on 16 vCPUs (AMD EPYC).", "Together these used 70 vCPU-minutes."]}}